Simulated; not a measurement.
{"formula": "CrNb3Se6", "space_group": "P1", "property": "magnetocrystalline anisotropy and orbital moments", "method": {"name": "r²SCAN with spin–orbit coupling, in the projected form, by second variation", "program": "dft", "known_error": "On insulators with first-row d³ or high-spin d⁵ ions in our tests, it missed the measured anisotropy by up to 0.35 meV per magnetic atom. On eight of those in the DFT code, second variation missed by up to 0.13 meV, which was half of that crystal's measured value, and gave the wrong sign for one with a tiny anisotropy. r²SCAN has no unique form for spins that can tilt. On 60 random magnets with small cells, in the DFT code but with older PAW data and coarser k-meshes, the spin–orbit part in its multicollinear form, which we trust less, differed from the projected form's by a median of 21%, and had the other sign for 6. In the projected form, second variation came within 10% of self-consistent runs for 56 of the 58 of those that had both."}, "notes": ["The anisotropy is for 0 K, and includes the dipolar energy. We haven't tested the orbital moments against measurements.", "An element's sites are numbered as they come in the structure.", "The remaining notes are on the crystal's structure and ground state.", "r²SCAN can choose the wrong magnetic order, or give one to a crystal that really has none."], "caution": "Some of these results are doubtful; see the notes after them.", "values": {"anisotropy_constant_MJ_per_m3": 0.045, "anisotropy_energy_meV_per_magnetic_atom": 0.059, "easy_axis": "[0.25 1 −0.13]", "hard_axis": "[0.56 0.44 1]", "direction_is_clear_of_the_known_error": false, "spin_magnetisation_T": 0.17, "orbital_moments_μB": {"spins along [0.25 1 −0.13]": {"Cr": 0.015, "Nb3": -0.001, "Se1": 0.003, "Se2": 0.002, "Se3": 0.002, "Se6": 0.004}, "spins along [1 0.25 0.09]": {"Cr": 0.01, "Nb3": -0.002, "Se1": 0.003, "Se2": 0.002, "Se3": 0.001, "Se6": 0.004}}}, "structure": {"cell": {"a": 6.202, "b": 6.216, "c": 7.168, "alpha": 89.89, "beta": 114.68, "gamma": 119.78}, "sites": [["Cr", "1a", 0, 0, 0], ["Nb", "1a", 0.4028, 0.2355, 0.5018], ["Nb", "1a", 0.663, 0.784, 0.4854], ["Nb", "1a", 0.9504, 0.5011, 0.4935], ["Se", "1a", 0.1778, 0.7688, 0.2535], ["Se", "1a", 0.1783, 0.9328, 0.7471], ["Se", "1a", 0.4914, 0.4192, 0.1976], ["Se", "1a", 0.497, 0.5992, 0.7543], ["Se", "1a", 0.843, 0.2492, 0.7558], ["Se", "1a", 0.8594, 0.0988, 0.2566]], "relaxed_in": "r²SCAN", "starting_structure": "a calculated one from the Alexandria database"}, "ground_state": {"method": "r²SCAN", "program": "dft", "energy_above_hull_meV_per_atom": 80, "magnetic_order": "ferromagnetic"}, "notes_on_the_results": {"notes": ["Spin–orbit coupling is added to the collinear state by second variation. In r²SCAN the spin moments within atomic spheres are Cr 3.05, Nb1 −0.08, Nb2 −0.04, Nb3 −0.03, Se1 −0.03, Se6 −0.04 μB. Without spin–orbit coupling, and on a rough k-mesh, the gap is about 0.2 eV.", "The easiest direction comes out as [0.25 1 −0.13]. Spins along [1 0.25 0.09] cost 0.059 meV per magnetic atom more, and along [0.56 0.44 1], the hardest, 0.313. The barrier between the first two is K = 0.045 MJ/m³, to within about 0.013 from the k-points and their smearing. In our tests on insulators semilocal functionals have missed by as much as this K, so which direction is easiest is in some doubt.", "In meV per magnetic atom, the energy along [1 0.25 0.09] less that along [0.25 1 −0.13] is made of +0.059 from spin–orbit coupling in second variation and +0.001 from the dipolar fields between the atoms (without a sample's shape). Half the change in each element's spin–orbit energy is Cr −0.053, Nb +0.040, Se +0.070. That splits what two elements cause together equally between them, and would add up to the first part if second order were exact.", "Orbital moments are means over a site's atoms, projected on orthogonalised (Löwdin) atomic orbitals, in second variation, and positive where parallel to the atom's spin.", "The anisotropy field 2|K|/M would be 0.68 T and the hardness 1.43, but no field, magnetic hardness or energy product is given as a value where μ₀M is under 0.2 T.", "The dipolar part is summed over the spin density of the run without spin–orbit coupling. It leaves out each atom's field on itself, taking an atom to be all the points that lie nearest to it.", "In its projected form, r²SCAN sees the spin density only along the direction that is being tested, so a tilt of the spins away from that direction has no exchange field.", "The finest k-mesh has 2,700 points, with a smearing of 0.05 eV. The directions are compared by their free energies at that smearing. The PAW data and the cutoff, of 528 eV, are the defaults of the DFT code.", "The remaining notes are on the crystal's structure and ground state.", "The crystal lies 80 meV per atom above another structure of this formula, one from the Materials Project in space group P6_322.", "Calculated moments can open a gap as narrow as this crystal's in one that is really a metal, as r²SCAN's do in TaSe₂, though a real gap may also be wider."]}, "run_times": {"this_property": ["r²SCAN single point (10 atoms, 100 k-points, spin-polarised): 1.8 min on 8 vCPUs (Intel Xeon).", "NumPy and SciPy, dipolar sum over the spin density: 11 s on 8 vCPUs (Intel Xeon).", "r²SCAN single point with force-theorem magnetic anisotropy, continued from the converged state, 2 runs (10 atoms, 100 k-points, spin-polarised): 10 min (800-point k-mesh for the non-self-consistent bands) and 30 min (2,700-point k-mesh for the non-self-consistent bands) on 8 vCPUs (Intel Xeon).", "Together these used 5.7 vCPU-hours."]}}